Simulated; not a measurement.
{"formula": "NaBr·2H2O", "space_group": "P2_1/c", "property": "lattice thermal conductivity", "of": {"temperature_K": 600}, "method": {"name": "the phonons' Boltzmann equation with three-phonon, four-phonon and isotope scattering, and wave-like tunnelling between branches, on forces from r²SCAN+rVV10", "program": "The DFT code, phono3py 4.13 and FourPhonon 1.3, with our own scripts for the force constants", "known_error": "In our tests near 300 K, some in PBEsol, crystals that were too anharmonic for this method or had imaginary modes came out at 0.3 to 4 times the measured value."}, "notes": ["The crystal is taken as perfectly ordered, and any mixing of its elements on one kind of site, as in a solid solution, would usually lower the conductivity, and greatly if their masses differ widely.", "An element's sites are numbered in the order in which the structure lists them.", "Wavevectors q are in the reciprocal axes of the conventional cell.", "The remaining notes are on the crystal's structure and ground state.", "The gap in r²SCAN+rVV10 is typically 20 to 30% too narrow, by our tests."], "caution": "Some of these results are doubtful; see the notes after them.", "structure": {"cell": {"a": 6.553, "b": 10.271, "c": 6.637, "beta": 115.31}, "sites": [["Na", "4e", 0.0099, 0.1674, 0.4533], ["O", "4e", 0.2073, 0.6851, 0.8303], ["O", "4e", 0.2211, 0.0115, 0.7234], ["H", "4e", 0.2183, 0.5969, 0.7807], ["H", "4e", 0.2434, 0.0405, 0.8714], ["H", "4e", 0.3609, 0.7036, 0.9373], ["H", "4e", 0.3707, 0.5135, 0.2392], ["Br", "4e", 0.2948, 0.1195, 0.2182]], "relaxed_in": "r²SCAN+rVV10", "starting_structure": "a calculated one from the Materials Project"}, "values": {"conductivity_W_per_m_K": null}, "ground_state": {"method": "r²SCAN+rVV10", "program": "dft", "energy_above_hull_meV_per_atom": 0, "magnetic_order": "none"}, "notes_on_the_results": {"notes": ["The conductivity isn't settled, since in displacements as large as thermal motion's at 600 K the cubic forces are 32.1% of the harmonic ones, and we trust force constants of the lattice at rest only up to 30%. The fitted force constants give no imaginary phonon.", "Its phonons' widths are on average 65.3% of their frequencies, counting none as over 100%, where we trust this perturbation theory only up to 8%. Without four-phonon scattering, whose calculated rates are unsure once they are so high, the mean width would be 9.4%. Much of the heat would pass by tunnelling between modes, which this method overestimates in a crystal of weakly bound layers, chains or molecules. The solution itself came to 3.03 W/(m K), as a mean over directions. That and the figures below may be far off, and count as no values. In our tests, crystals that were too anharmonic mostly came out at 0.4 to 0.9 times their measured conductivities, but CuI at 4 times. The force constants were fitted to the forces in 70 randomly displaced supercells, with Born charges found by perturbation theory with r²SCAN.", "By direction, the solution came to 3.26 W/(m K) along a, 2.88 along b and 2.69 along c, and its principal values are 2.67, 2.88 and 3.52. The lowest lies 9° from c. The lowest isn't settled, since much of it is tunnelling between modes, which this method overestimates across weakly bound layers or chains.", "The heat capacity is 2.43 MJ/(m³ K). In displacements as large as classical thermal motion's, the cubic forces are 32% of the harmonic ones. The strongest bonds set that figure, which says little of a loosely held atom. Over all the modes, most of which carry little heat, the phonons' widths are on average 65.3% of their frequencies, and would be 9.4% without four-phonon scattering. Four-phonon collisions make 76% of the scattering of those that carry the heat.", "Half of the heat is carried by phonons below 28 cm⁻¹, and nine tenths below 79, in a spectrum that reaches 3680 and whose widest gap runs from 1660 to 3500. Half is carried by free paths of over 1.8 nm, in modes that hold 0.42% of the heat capacity. Half is carried by phonons that are faster than 1.8 km/s, and half by those that live longer than 0.90 ps. These medians follow whichever modes still carry the heat, so more scattering can raise them.", "By frequency, in steps of 20 cm⁻¹ from zero, the shares of the heat are 13, 53, 18, 6, 3 and 2%, with 5% above 120. By branch, counted from the lowest at each wavevector, the first 6 carry 17, 38, 15, 3, 7 and 1%, and the other 90 together 18%.", "These are the 8 modes with the largest shares of the heat on this mesh of 147 wavevectors, each with its number of equivalent wavevectors, its frequency, speed and lifetime, and their joint share: branch 2 at q = (0, 1/3, 0), ×2, 22 cm⁻¹, 1.9 km/s, 3.3 ps, 6.6%; branch 3 at q = (0, 0, 1/7), ×2, 29 cm⁻¹, 3.5 km/s, 1.2 ps, 4.7%; branch 2 at q = (1/7, 1/3, −1/7), ×4, 27 cm⁻¹, 1.8 km/s, 1.8 ps, 4.5%; branch 3 at q = (1/7, 0, 0), ×2, 28 cm⁻¹, 3.4 km/s, 1.1 ps, 4.3%; branch 2 at q = (1/7, 0, −1/7), ×2, 15 cm⁻¹, 1.8 km/s, 4.0 ps, 4.1%; branch 1 at q = (1/7, 1/3, −1/7), ×4, 25 cm⁻¹, 1.8 km/s, 1.6 ps, 4.0%; branch 2 at q = (0, 0, 1/7), ×2, 16 cm⁻¹, 1.9 km/s, 3.1 ps, 3.4%; branch 5 at q = (1/7, 1/3, −1/7), ×4, 48 cm⁻¹, 2.5 km/s, 0.74 ps, 3.3%. The modes nearest Γ also stand for the longer waves that the mesh misses, so their shares, and those of the lowest frequencies, depend on the mesh. The four-phonon rates are sampled at random, so the lifetime and share of a mode that is scattered mostly that way can be far off.", "It would be 11% higher without four-phonon scattering, the same with one isotope of each element, and the same by relaxation times. Tunnelling between modes gives 98% of it, or 3.0 W/(m K), which is left out of the shares of the heat above. In grains of 100 nm, whose walls scatter every phonon, it is 3.02 W/(m K), or 100% as much. That includes 3.0 W/(m K) of tunnelling, which was calculated again with the walls' scattering added to the modes' widths. Of the heat in those grains, tunnelling aside, half is carried below 29 cm⁻¹ and nine tenths below 81, and the lowest three branches carry 70%. Tunnelling isn't calculated again for the mean values without four-phonon scattering and with one isotope of each element, but is held at 3.0 W/(m K).", "By the fitted force constants, the lowest optical mode at Γ is 47 cm⁻¹, with 70% of its kinetic energy on Br and 19% on O; and the lowest mode of the waves that double the cell, at q = (1/2, 0, 0), is 26 cm⁻¹, moving the atoms mostly along b, with 62% of its kinetic energy on Br, 21% on O (11% on O2) and 15% on Na. Under 40 cm⁻¹ the fit can be off by tens of cm⁻¹, and can hide a weak instability. A mode can be low because its atoms are heavy, so these shares needn't show which atom is held most loosely.", "At 600 K its phonons are strongly damped. Heat then also shifts their frequencies, which is left out, and can change the value by a third or more. The widths and the four-phonon share may be too high, and the conductivity too low, since the crystal has stiff bonds, with phonons up to 3680 cm⁻¹, and where such bonds swing, as in a molecular ion, this method can overstate four-phonon scattering. Hydrogen's zero-point motion is large, and its effect on the force constants is left out. In our test, r²SCAN gave LiH 1.5 times its measured conductivity, and NaH 3 times a pressed pellet's.", "A separate calculation of its harmonic spectrum, by frozen waves, found no imaginary mode at its own wavevectors."]}, "run_times": {"this_property": ["Drawing of randomly displaced supercells: 4 s on 4 vCPUs (AMD EPYC).", "r²SCAN+rVV10 single point, 74 runs: from 5 s (96 atoms, 2 k-points) to 19 s (160 atoms, 4 k-points) on 16 vCPUs, summing to 12 min.", "r²SCAN DFPT permittivity and Born charges with their ground state (32 atoms, 24 k-points, further k-points of its own for the field's response): 20 s on 16 vCPUs (AMD EPYC).", "phono3py and FourPhonon, phonon Boltzmann transport with three-phonon scattering and randomly sampled four-phonon processes, after a fit of force constants to given forces (32 atoms, 147 three-phonon q-points): 11 min on 16 vCPUs (AMD EPYC).", "Together these used 6.1 vCPU-hours."]}}